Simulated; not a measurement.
{"formula": "Sr5Ga6O14", "space_group": "P2_1/c", "property": "self-trapping of a carrier as a small polaron", "of": {"carrier": "electron"}, "method": {"name": "r²SCAN supercell at one k-point, searched from several distortions in PBEsol, with the carrier's self-interaction avoided by taking its energy from an orbital of the distorted, neutral cell and its forces from a run with a twentieth of it, and corrected for the cell's size", "program": "VASP 6.6.1, with our DFT code for the permittivities, and pydefect 0.10.1 for the correction", "known_error": "In 34 cases in oxides and halides, of which only three were free holes, it agreed with measurement on whether a carrier traps itself."}, "notes": ["A starting distortion around a single atom was calculated for Ga, and for no other element.", "The remaining notes are on the crystal's structure and ground state.", "The measured crystal that matches it was made under high pressure, and may be only metastable at normal pressure.", "The gap in r²SCAN is typically 20 to 30% too narrow, by our tests."], "values": {"trapping_energy_eV": 0.0}, "structure": {"cell": {"a": 8.156, "b": 8.191, "c": 10.894, "beta": 92.33}, "sites": [["Sr", "2a", 0, 0, 0], ["Sr", "4e", 0.1593, 0.09, 0.469], ["Sr", "4e", 0.4083, 0.7477, 0.0026], ["Ga", "4e", 0.1043, 0.7287, 0.7394], ["Ga", "4e", 0.2688, 0.0862, 0.753], ["Ga", "4e", 0.3867, 0.0598, 0.2122], ["O", "4e", 0.1015, 0.1816, 0.8377], ["O", "4e", 0.1058, 0.7208, 0.9056], ["O", "4e", 0.1633, 0.5774, 0.1618], ["O", "4e", 0.228, 0.5819, 0.6515], ["O", "4e", 0.3369, 0.2381, 0.6387], ["O", "4e", 0.4133, 0.0586, 0.3771], ["O", "4e", 0.4243, 0.0104, 0.8654]], "relaxed_in": "r²SCAN", "starting_structure": "a measured one from the Crystallography Open Database"}, "ground_state": {"method": "r²SCAN", "program": "our DFT code", "energy_above_hull_meV_per_atom": 4, "magnetic_order": "none"}, "notes_on_the_results": {"notes": ["The supercell has 100 atoms, and its images lie 11.6 Å apart. In that cell, at one mean-value k-point, away from Γ, VASP relaxed four starting distortions with PBEsol, in which none bound the electron, and then the likeliest of them with r²SCAN. In r²SCAN, at that k-point, the undistorted cell's lowest empty orbital is 57% on O, 33% on Ga and 10% on Sr, counting only what lies within spheres about the atoms, which would miss much of it if it is s-like. The electron's level is the energy of the lowest empty orbital of the distorted, neutral cell.", "A localised electron is only metastable, and costs 0.47 eV more than a free one at the conduction-band bottom. So the trapping energy is given as 0. Its level lies 1.31 eV below that edge, and the distortion costs 1.78 eV.", "22% of its orbital is on one Ga, with 42% in all on three O and 8% on another Ga nearby. The first Ga's 4 bonds to O, of 1.81 to 1.88 Å, lengthen by between 0.06 and 0.15 Å. The Ga moves 0.27 Å relative to those neighbours.", "These energies already include pydefect's correction for the cell's small size, mostly for the ions' polarisation beyond it. It lowers the electron's energy by 0.37 eV and deepens its level by 0.74 eV, but those parts depend on the supercell, and only the totals belong to the crystal. The correction uses a high-frequency permittivity of 3.2 to 3.3 by axis, and a static permittivity of 8.2 to 12.2 by axis."]}, "run_times": {"this_property": ["Our DFT code, r²SCAN single point (50 atoms, 18 k-points): 12 s on 16 vCPUs (AMD EPYC).", "Our DFT code, r²SCAN DFPT Γ-point phonons, permittivity and Born charges with their ground state (50 atoms, 18 k-points, further k-points of its own for the field's response): 5.1 min on 16 vCPUs (AMD EPYC).", "pydefect, finite-size charge corrections: 4 s on 4 vCPUs (AMD EPYC)."]}}